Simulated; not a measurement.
{"step": "Ir(EtCp)(CO)2* → Ir(EtCp)(CO)* + CO*", "covered_by": "O*, 12 in the cell, or 7.4 a nm²", "abbreviations": {"EtCp": "ethylcyclopentadienyl, C7H9"}, "face": "Ir(111)", "about": "Part of a network of reactions for the thermal atomic layer deposition of Ir on itself. The slab was cut from the crystal at rev-vdW-DF2's lattice (a = 3.859 Å), and is 11.1 Å thick, with its lowest 67% of atoms held. In rev-vdW-DF2's tests of this slab with Cl, CO and an adatom, a finer k-mesh than the energies' moved an energy of adsorption by up to 0.02 eV (1.0%), a wider cell (where the site was the same) by 0.05 eV (2.3%), and more held layers by 0.06 eV (2.9%), where the percentages are of those energies' mean size.", "method": "Plane-wave PAW DFT in our DFT code. rev-vdW-DF2 made the structures and vibrations, from starts that learned potentials proposed, and r²SCAN+rVV10, optB88-vdW and RPBE are single points on those structures. optB88-vdW is close kin to rev-vdW-DF2, so their agreement shows little. RPBE has no dispersion, so it binds large fragments too weakly, to the slab and to each other. A star marks what is adsorbed. Energies are electronic, with no zero-point energy unless they say so. PET-MAD ran with D3 dispersion. The slab is Ir150, with its lowest 100 atoms held, in a cell of 1.61 nm² by 30 Å, with a dipole correction. Its k-mesh is 2×2 shifted for structures and 3×3 shifted for energies, which are extrapolated from a Gaussian smearing of 0.2 eV. Each energy had a search for lower electronic states. rev-vdW-DF2's also tested for a magnet, and the other methods have spin only where it found one. In a bond or a structure the slab's atoms are marked (s) and the layer's (l), and z is from the slab's highest atom under the layer alone. Atoms count as bonded within 1.22 times the sum of their covalent radii plus 0.1 Å, and hollows of different stacking aren't told apart. Wavenumbers are with the slab held still, so by the reduced mass the stretch of a bond to one of its atoms is too low, by up to about half where that atom is much the lighter. The layer is held still too, so the stretch of a heavy atom's bond to one of its light atoms can be several times too low. The layer's copies are spectators, and whatever the equation names is added to them. Every structure has that same count, which stay whole on the slab but are arranged anew, and its energy is taken against the layer alone, as its own search arranged it, which needn't be the lowest way. What is added can squeeze the spectators into the rest of a small cell, which can cost more than on a wide face at this coverage. Only a metal atom that is added, bare or in a complex, may bond to spectators, and not if one of its ligands is their like. Any other bond to one counts as another species, and so as another step. Whether such a layer would form, or last at a process's temperature, isn't tested here. Each reactant and product is at its lowest found, in a cell of its own with the whole layer. But Ir(EtCp)(CO)2* was sought by landing the free molecule, so a lower form may lie behind a barrier. A path may pass through such a form, and the values still count from the given one.", "the_layer_alone_in_rev-vdW-DF2": {"copies_by_their_bonds": {"O to 3 Ir": 12}}, "search": "The learned potential PET-MAD began 18 scans and 40 guesses with the bonds half made, tried tops in 64 further arrangements of the spectators, and refined the lowest. DFT tried 2 of its lowest paths, and a lower one may exist. Moves between sites, of the spectators too, are taken to be faster than the step.", "known_errors": ["Against 15 barriers of small molecules on Ru, Rh, Ir and NiAl, derived from measurements (three are those of functionals that match molecular beams, one of them RPBE), the mean absolute error was 0.41 eV (46% of the mean size) in rev-vdW-DF2, 0.50 (55%) in r²SCAN+rVV10, 0.35 (39%) in optB88-vdW and 0.16 (18%) in RPBE. On average rev-vdW-DF2 put the 7 from the gas 0.56 eV (77%) too low, the 5 splittings on the surface 0.29 eV (31%) too low and the 3 recombinations 0.28 eV (22%) too high. In rev-vdW-DF2, 29 differences between them of over 0.2 eV (0.87 on average) were 58% off, and 86% had the right sign. So rev-vdW-DF2 missed our pass mark (0.2 eV and 25%, with differences under 50% off and 85% right in sign). RPBE met it. Trends between faces are barely tested. No measured case had a halogen, a precursor or a large ligand, or was on Mo or a silicide.", "In all 26 whole reactions that were checked against tabulated enthalpies (of metal halides, carbonyls and RuO₄), all four methods put the way from the gaseous precursor to the film too far uphill, by a mean 1.6 to 1.9 eV a molecule (47% to 57% of the mean size). Their spread doesn't show this error, and how it's shared among the steps is unknown.", "That check is of clean faces. Among spectators only two values were checked, water's binding among O on Ru and CO's barrier to burning among O on Rh (with 0.44 of a layer, against the measured 0.5), and the mean absolute error was 0.18 eV (20% of the mean size) in rev-vdW-DF2, 0.33 (37%) in r²SCAN+rVV10, 0.18 (21%) in optB88-vdW and 0.27 (30%) in RPBE. These are too few for a pass.", "A lower arrangement may exist. A fragment that is no step's reactant has seldom had such a start.", "Of 161 random states and tops on covered faces, a search twice as long from another seed found one lower by over 0.1 eV for 29 (18%), by 1.12 eV at most, and only a higher one for 25. It found one for 1 of the 2 that had none.", "In 14 random cases with no spin in the narrower cells, VASP's r²SCAN+rVV10 gave the saddles' heights over their two ends within 0.008 eV of this program's on average (1.0% of their mean size), and 0.04 eV at worst."], "outcome": "The top is a saddle that was converged on DFT's forces, with a negative curvature along its mode. DFT relaxations from its two sides gave the structures before and after it. Those could stop at 0.05 eV/Å, so either may be a shelf and no true minimum.", "top_above_the_reactants_eV": {"covered": {"rev-vdW-DF2": 0.51, "r²SCAN+rVV10": 0.52, "optB88-vdW": 0.45, "RPBE": 0.42, "range": "0.10 eV, 21% of their mean size (0.07 eV without RPBE)"}, "clean": {"rev-vdW-DF2": 0.19, "r²SCAN+rVV10": 0.17, "optB88-vdW": 0.15, "RPBE": -0.22}}, "top_above_the_free_molecule_eV": {"covered": {"rev-vdW-DF2": -1.51, "r²SCAN+rVV10": -2.11, "optB88-vdW": -1.46, "RPBE": 1.06, "range": "3.17 eV, 207% of their mean size (0.65 eV without RPBE)", "signs": "differ, but only by RPBE's"}, "clean": {"rev-vdW-DF2": -3.44, "r²SCAN+rVV10": -4.04, "optB88-vdW": -3.43, "RPBE": -1.31}}, "rise_of_the_top_from_the_clean_face_eV": {"rev-vdW-DF2": 1.93, "r²SCAN+rVV10": 1.94, "optB88-vdW": 1.97, "RPBE": 2.37, "range": "0.44 eV, 21% of their mean size (0.04 eV without RPBE)", "signs": "agree"}, "entrance": "PET-MAD pressed the molecule through the layer onto the slab and lifted it off in several ways, and DFT relaxed only the highest point of the lowest one or two, with the height of its centre held and springs that keep its bonds from stretching far, which can raise it. A point whose layer then moved by over 0.8 Å is passed over, so the easiest way in may be lower. It lay 2.9 Å from the slab, and at -0.78 eV against the free molecule in rev-vdW-DF2. So no clear barrier over the gas was seen, but the potential may hide one further in.", "rates": {"about": "By transition-state theory, at kT/h over the highest in free energy of the top and the two sides, with no tunnelling, diffusion or count of equivalent paths. Where two fragments meet, a constant is per site, and is to be multiplied by both coverages. The adsorbate's atoms vibrate harmonically on a rigid slab, with imaginary modes and those under 50 cm⁻¹ raised to that, which understates the entropy of what is loosely bound. They leave out the layer's own vibrations and the entropy of its arrangements. The products apart have no energy here, so no rise to them is counted.", "°C": [200, 300, 400], "forward": {"rev-vdW-DF2_zero_point_change_to_the_top_eV": 0.0, "rev-vdW-DF2_prefactor_over_the_top_at_300_°C_per_s": "5.0e+12", "log10_rate_constant_per_s": {"rev-vdW-DF2": [7.3, 8.2, 8.9], "r²SCAN+rVV10": [7.2, 8.1, 8.8], "optB88-vdW": [7.8, 8.7, 9.3], "RPBE": [8.2, 9.0, 9.6], "range": [1.0, 0.9, 0.8], "range_without_RPBE": [0.6, 0.6, 0.5]}}, "from_the_gas": {"about": "Of an ideal gas that is trapped at every collision, and then either leaves or takes this step, on 15 sites a nm². It assumes a free way to where the path begins, which may be a ready hole in the layer, so the real chance may be orders of magnitude lower.", "collisions_per_site_and_s_at_10_Pa": [4400.0, 4000.0, 3700.0], "log10_chance_per_collision_if_the_way_in_is_free": {"rev-vdW-DF2": [0.0, 0.0, 0.0], "r²SCAN+rVV10": [0.0, 0.0, 0.0], "optB88-vdW": [0.0, 0.0, 0.0], "RPBE": [-18.7, -16.6, -15.1], "range": [18.7, 16.6, 15.1], "range_without_RPBE": [0.0, 0.0, 0.0]}}}, "in_rev-vdW-DF2": {"apart": {"Ir(EtCp)(CO)2*": "Ir to 3 Ir; C to 1 Ir (×4)"}, "along_the_path": {"before": {"eV_against_the_top_on_the_structures_mesh": -0.49, "parting_Ir1–C20_Å": 2.05, "bonded": "Ir to 3 Ir; C to 1 Ir (×4)"}, "top": {"eV_against_the_top_on_the_structures_mesh": 0.0, "parting_Ir1–C20_Å": 3.18, "bonded": "Ir to 3 Ir; C to 1 Ir (×4)"}, "after": {"eV_against_the_top_on_the_structures_mesh": -0.46, "parting_Ir1–C20_Å": 3.62, "bonded": "Ir to 3 Ir; C to 1 Ir (×3)"}}, "at_the_top": {"bonds_to_the_slab_Å": {"Ir1–Ir(s)": [2.47, 2.82, 2.96], "C10–Ir(s)": [2.29], "C12–Ir(s)": [2.1], "C14–Ir(s)": [2.37], "C20–Ir(s)": [1.86]}, "own_bonds_Å": {"C2–C6": 1.52, "Ir1–C9": 2.12, "C6–C9": 1.51, "C9–C10": 1.5, "C10–C12": 1.51, "C12–C14": 1.51, "Ir1–C16": 2.1, "C9–C16": 1.46, "C14–C16": 1.47, "Ir1–C18": 1.84, "C18–O19": 1.16, "C20–O21": 1.16}, "bader_charge_e": 0.1, "bader_charges_e": {"Ir1": 0.37, "C2": 0.04, "C6": 0.07, "C9": -0.07, "C10": -0.11, "C12": -0.08, "C14": -0.08, "C16": -0.09, "C18": 0.93, "O19": -1.08, "C20": 0.98, "O21": -1.09}, "work_function_eV": {"the_layer_alone": 6.26, "with_it": 5.52}, "wavenumbers_cm-1": "15 36 61 67 73 78 102 115 144 148 188 206 244 291 293 328 399 407 442 461 469 478 497 533 571 605 644 740 768 819 844 899 930 948 954 968 977 1035 1047 1058 1123 1152 1204 1231 1253 1263 1329 1361 1370 1421 1449 1454 1966 1994 2896 2912 2958 2974 3018 3033 3038 3074 3091", "to_the_nearest_spectators_Å": ["H15–O(l) 2.21", "H11–O(l) 2.29", "H15–O(l) 2.67"], "structure_Å": "Ir1 0.00 0.00 2.09; C2 0.31 -1.18 5.56; H3 -0.37 -0.37 5.85; H4 1.24 -0.74 5.18; H5 0.56 -1.75 6.47; C6 -0.32 -2.12 4.53; H7 -1.14 -2.69 5.00; H8 0.41 -2.87 4.20; C9 -0.92 -1.47 3.31; C10 -1.44 -2.35 2.21; H11 -1.30 -3.42 2.40; C12 -2.84 -1.86 1.92; H13 -3.64 -2.38 2.49; C14 -2.74 -0.39 2.21; H15 -3.65 0.20 2.34; C16 -1.72 -0.25 3.27; H17 -1.85 0.45 4.09; C18 0.96 1.04 3.27; O19 1.57 1.75 3.94; C20 2.35 -2.14 1.94; O21 2.57 -2.24 3.07; Ir(s) -0.60 -2.10 0.10; Ir(s) -1.95 0.23 0.07; Ir(s) 0.84 0.29 -0.22; Ir(s) -3.26 -2.10 -0.12; Ir(s) 2.15 -2.10 0.10; O(l) -4.62 1.84 1.21; O(l) -0.61 -5.25 1.22; O(l) -5.94 -0.57 1.22"}}, "notes": ["The two faces' tops are bound in unlike ways, so their difference includes a change of path.", "Where a top lies below the reactants or the products, the barrier is only the rise to the higher of those.", "In RPBE the reactant lies above the free molecule at this structure, so barriers and rates from that state mean little there."], "doubts": ["Some of these results are doubtful; see the notes after them."], "notes_on_the_results": {"doubts": ["Ir(EtCp)(CO)2* on the clean face has a ring that lies on the slab, and holds its Ir by only one carbon, so it's well on the way to splitting.", "On a rigid slab the saddle has no imaginary mode, so its lowest one is left out of the rates."]}, "run_times": ["a search for a fragment's layers with the learned potential PET-MAD (179 atoms): 2,130 s on 16 vCPUs (AMD EPYC).", "anneals by molecular dynamics, and relaxations with a learned potential, and not DFT (162 atoms): 146 s on one shared H100.", "relaxations with a learned potential, and not DFT (162 atoms): 1 s on one shared H100.", "rev-vdW-DF2 relaxation of a slab in our DFT code, 4 runs (162 atoms): 179 to 242 s each on 16 vCPUs (AMD EPYC).", "a run of our DFT code that needed more memory, 3 runs (162 to 183 atoms): 199 to 584 s each on 16 vCPUs (AMD EPYC, Intel Xeon).", "rev-vdW-DF2 single point on a slab in our DFT code, with a search for lower electronic states, 3 runs (162 to 183 atoms): 722 to 1,369 s each on 32 vCPUs (AMD EPYC, Intel Xeon).", "a search for a fragment's poses with the learned potential PET-MAD (171 atoms): 3,372 s on 16 vCPUs (AMD EPYC).", "a search for a step's saddles with the learned potential PET-MAD, 2 runs (171 to 183 atoms): 1,848 to 3,774 s each on 16 vCPUs (AMD EPYC).", "a search for a fragment's poses among spectators with the learned potential PET-MAD (183 atoms): 2,201 s on 16 vCPUs (Intel Xeon).", "rev-vdW-DF2 search for a saddle and its ends in our DFT code, with the learned potential PET-MAD choosing the steps (183 atoms): 3,033 s on 16 vCPUs (AMD EPYC).", "r²SCAN+rVV10 single point on a slab in our DFT code, with a search for lower electronic states, 2 runs (162 to 183 atoms): 582 to 1,420 s each on 16 vCPUs (AMD EPYC, Intel Xeon).", "optB88-vdW single point on a slab in our DFT code, with a search for lower electronic states, 2 runs (162 to 183 atoms): 298 to 315 s each on 16 vCPUs (AMD EPYC).", "RPBE single point on a slab in our DFT code, with a search for lower electronic states, 2 runs (162 to 183 atoms): 204 to 205 s each on 16 vCPUs (AMD EPYC, Intel Xeon).", "rev-vdW-DF2 single point on a slab in our DFT code, with a search for lower electronic states (162 atoms): 308 s on 16 vCPUs (Intel Xeon).", "rev-vdW-DF2 force constants of an adsorbate by finite differences in our DFT code, 4 runs (183 atoms): 2,428 to 8,666 s each on 16 vCPUs (Intel Xeon)."]}